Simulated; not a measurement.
{"formula": "LiIn3As2Se2", "space_group": "P-4m2", "property": "refractive index and optical absorption", "method": {"name": "r²SCAN+rVV10 by independent particles, moved to HSE06's gap, without excitons, local fields, phonons or spin–orbit coupling", "program": "dft", "known_error": "In our tests on 54 crystals with direct gaps over 1.2 eV, it missed the refractive index measured below the gap by 3% on average, while Abbe numbers were about a quarter too high, and absorption near the edge was often only half the measured."}, "notes": ["The onsets share the error of HSE06's gap. In our tests on 150 semiconductors to which it gave 1 to 4 eV, HSE06 missed the measured gap by 0.3 eV on average, and was up to about 1 eV too narrow in ionic ones."], "caution": "Some of these results are doubtful; see the notes after them.", "structure": {"cell": {"a": 4.246, "c": 11.955}, "sites": [["Li", "1a", 0, 0, 0], ["In", "1d", 0, 0, 0.5], ["In", "2f", 0.5, 0.5, 0.2432], ["As", "2g", 0, 0.5, 0.3714], ["Se", "2g", 0, 0.5, 0.8851]], "relaxed_in": "r²SCAN+rVV10", "starting_structure": "a calculated one, made by putting other elements into a structure from the Materials Project or the Crystallography Open Database and relaxing it with the learned potential PET-OMat"}, "values": {"refractive_index_at_long_wavelengths": 2.86, "electronic_permittivity": 8.18, "refractive_index_at_589_nm": 3.18, "refractive_index_at_589_nm_by_polarisation": {"across c": 3.2, "along c": 3.14}, "birefringence_at_long_wavelengths": 0.043, "birefringence_at_589_nm": 0.063, "abbe_number": null, "onset_of_direct_absorption_at_1_per_μm_eV": 1.22, "onset_above_band_gap_eV": 0.07, "onset_of_direct_absorption_at_10_per_μm_eV": 2.35, "direct_absorption_at_589_nm_per_μm": 6.7, "efficiency_of_an_ideal_solar_cell_0.5_μm_thick_by_direct_absorption_percent": 30.5}, "ground_state": {"method": "r²SCAN+rVV10", "program": "dft", "energy_above_hull_meV_per_atom": 6, "magnetic_order": "none"}, "notes_on_the_results": {"notes": ["Every transition is moved up by 0.36 eV, which makes the least direct gap 1.15 eV, as in HSE06. That is also its band gap.", "The transition across r²SCAN+rVV10's least direct gap, at Γ, is allowed: its Kane energy 2|p|²/m is 5.92 eV, as a mean over polarisations (8.9 across c and 0.00 along c). That is summed over the 2 transitions within about 0.03 eV of the lowest.", "Some polarisation reaches 1 per μm at 1.19 eV, and at 1.38 eV all of them do, a spread of 0.20 eV. By axis, it is first reached at 1.19 eV across c and 1.38 eV along c.", "Up to 8 eV, the mean ε₂, smoothed by 0.1 eV, has a peak of 15 at 5.2 eV.", "Light of 589 nm lies above the direct gap, so the index there is the real part of a complex one, which we haven't tested and which can change fast with the wavelength. The mean index rises by 0.1255 from 656 to 486 nm, for an Abbe number of 17.4, which doesn't count, since the crystal absorbs at or near those wavelengths.", "Sunlight (AM1.5G) offers 42.3 mA/cm² above the band gap of 1.15 eV, of which a film 500 nm thick on a mirror, with no reflection at its front, absorbs 38.7. With only the radiative loss of a perfect absorber with that gap, a film's efficiency would be 30.5%.", "Spin–orbit coupling, which is left out, narrows the band gap by 0.10 eV, and may move the onsets by as much.", "The remaining notes are on the crystal's structure and ground state.", "At its size, the gap in r²SCAN+rVV10 is typically 20 to 40% too narrow, by our tests, and can be under half the real one."]}, "run_times": {"this_property": ["HSE06 single point with band energies (8 atoms, 147 k-points, bands at 1 k-point): 40 s on 16 vCPUs (Intel Xeon).", "r²SCAN+rVV10 single point with independent-particle optics (8 atoms, 144 k-points, 92 bands, k·p interpolation between the k-points): 55 s on 4 vCPUs (Intel Xeon).", "r²SCAN+rVV10 single point with independent-particle optics (8 atoms, 144 k-points, 1 k-point for the optics, 13 empty bands): 35 s on 4 vCPUs (Intel Xeon).", "Together these used 17 vCPU-minutes."]}}